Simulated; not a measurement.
{"formula": "Sr2AcPaAs4", "space_group": "P2/m", "property": "Bader charges", "method": {"name": "r²SCAN+rVV10, with Bader's analysis of the density", "program": "our DFT code", "known_error": "In our tests on over 100 crystals, our DFT code's and VASP's mean charges of an element differed by 0.01 e in the median, and by about 0.3 e at most, in perchlorates, where our DFT code's match a calculation with all the electrons."}, "notes": ["Sites are numbered by element in the order of the structure's list, and are given only where an element's atoms differ by 0.05 e or more.", "A Bader charge is not an oxidation state: in a salt it's usually smaller, and in an alloy it also counts how the atoms share the space.", "Our own script averages the atoms' charges, and gives any maximum of the density on a bond between two like atoms of a non-metal or metalloid to those atoms.", "The values leave out spin–orbit coupling.", "The remaining notes are on the crystal's structure and ground state.", "Few compounds of Pa have been made, so a missing competing phase is likelier than usual."], "caution": "The crystal's structure or ground state is in some doubt; see the notes after the results.", "structure": {"cell": {"a": 7.579, "b": 4.381, "c": 7.606, "beta": 109.33}, "sites": [["Sr", "1a", 0, 0, 0], ["Sr", "1f", 0, 0.5, 0.5], ["Ac", "1e", 0.5, 0.5, 0], ["Pa", "1g", 0.5, 0, 0.5], ["As", "2m", 0.2701, 0, 0.7301], ["As", "2n", 0.2785, 0.5, 0.2797]], "relaxed_in": "r²SCAN+rVV10", "starting_structure": "a calculated one from the Alexandria database"}, "values": {"mean_charges_e": {"Sr": 1.43, "Ac": 1.81, "Pa": 1.93, "As": -1.65}, "charges_of_unlike_sites_e": {"As1": -1.68, "As2": -1.63}, "mean_basin_volumes_Å3": {"Sr": 20.3, "Ac": 25.7, "Pa": 22.2, "As": 37.4}}, "ground_state": {"method": "r²SCAN+rVV10", "program": "our DFT code", "energy_above_hull_meV_per_atom": 40, "magnetic_order": "none"}, "notes_on_the_results": {"notes": ["The remaining notes are on the crystal's structure and ground state.", "At its size, the gap in r²SCAN+rVV10 is typically 20 to 40% too narrow, by our tests, and can be under half the real one."]}, "run_times": {"this_property": ["Our DFT code, r²SCAN+rVV10 single point with Bader charges (8 atoms, 144 k-points): 50 s on 4 vCPUs (Intel Xeon)."]}}